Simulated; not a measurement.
{"title": "F• breaking the last Si–Ge back bond of (*Ge)SiF₃, from the Si side, on Ge(111), with one H on each top Ge atom", "sort": "a radical's attack on the last back bond", "process": "chemical etching, by neutral molecules or atoms in a vacuum, with no ions, light or solvent", "equation": "(*Ge)SiF₃ + F(g) → *Ge• + SiF₄(g)", "notation": "A star marks an atom that is bound to the rest of the solid, a dot a dangling bond, and (g) one molecule or atom in the gas.", "surface": "Ge(111), with one H on each top Ge atom. In place of one H, a further Si atom with F, F and F was bound to the surface.", "molecules": ["F, fluorine atom"], "series": [{"series": "A radical breaks one of a surface atom's bonds (the surface: Ge(111), with one H on each top Ge atom; the site: 1; the bond: to *Ge (a back bond); the atom's end groups: F₃; the atom's bonds to the solid: 1; the atom that the radical attacks: the reacting one; the added atom: Si)", "what_changes": "the etchant", "here": "F"}, {"series": "A radical breaks one of a surface atom's bonds (the etchant: X; the surface: Ge(111), with one H on each top Ge atom; the site: 1; the bond: to *Ge (a back bond); the atom's end groups: X₃; the atom's bonds to the solid: 1; the atom that the radical attacks: the reacting one; the added atom: Si)", "what_changes": "the halogen X", "here": "F"}], "method": {"slab": "The slab was cut from the bulk crystal, with 3 bilayers and an H-capped back. The lowest bilayer and its H are held. For this record DFT relaxed all but the 27 held atoms of the slab's 75 (Ge₅₄SiH₁₇F₃), in a periodic cell of 12.00 by 12.00 Å at 120° (1.25 nm²) that is 27.5 Å high.", "dft": "Plane-wave PAW DFT, with a cutoff of 570 eV (around which the plane waves fade out), a 2×2 mesh of k-points shifted from Γ by 0.5 and 0.5 of a step, Gaussian smearing of 0.01 eV and a dipole correction. Each gas is one molecule in a box, at the same cutoff. Structures were converged on r²SCAN+rVV10's own forces, to 0.03 eV/Å unless a doubt says otherwise, by our optimiser, in which a learned potential only chooses the next point. Each energy is then a single point with a search for lower electronic states, magnetic ones included. The values in HSE06-D3(BJ), rev-vdW-DF2 and RPBE are such single points on r²SCAN+rVV10's structures, and not those methods' own minima or saddles. RPBE has no dispersion term, so can put a state that dispersion binds, as it does a large adsorbed molecule, far too high.", "search": "Paths were searched with the potential PET-MAD (PET-MAD-S 1.6, learned from r²SCAN without spin), with D3(BJ) added. From 1 choice of reacting atoms it relaxed 96 poses with the bonds half made, tried to climb from 3 of them to saddles, and drove the bonds from 10 other starts, and found 10 paths, repeats included. One of the lowest paths was then tried in DFT. A lower path, or another reaction altogether, may exist. Any barrier between the gas and the path's start wasn't searched for in DFT. Beside those counts, a second search from 22 new starts, with another learned potential, offered DFT no further path. Paths that begin after some other reaction were refused. The lowest product was also sought by a second search, from new starts.", "zero_point_terms": "They are harmonic, from the vibrations of 9 atoms at and around the reacting bonds, with all the others held.", "warnings": "The optimiser's points go through the program's interface for dynamics, which can warn of a trajectory's energy whenever the search jumps to an unrelated structure. A real change of electronic state at a given structure shows against its single point, and is then listed as a doubt."}, "known_errors": ["For five abstractions of H from silanes and germane by H or Br atoms in the gas, whose measured activation energies are 0.03 to 0.22 eV, r²SCAN+rVV10 and HSE06-D3(BJ) gave no barrier, and CCSD(T) on r²SCAN+rVV10's paths was 67% too low, so all missed our mark. The highest step of one atom's removal didn't predict the measured activation energies of eight whole etches of Si and SiO₂, and missed our mark. Three of those, all by halogens or their atoms, had a stage for which no path to a stable product was found, and the other five were off by 0.8 eV on average (about 80%).", "In a random 44 steps with a whole barrier, a harder search from another seed moved that by a mean 0.04 eV (3%), and lowered no highest saddle by over 0.05 eV, but in two it found only a barrier 0.3 or 0.5 eV (5 or 48%) higher. Of eight with a partial or stray path, it lowered one by 1.05 eV (75% of those barriers' mean). Of 11 with no barrier, it gave a saddle in one. ", "Energies are electronic ones, extrapolated to no smearing, with no zero-point, thermal or entropy terms and no spin–orbit coupling. They hold for this slab and coverage, and the slab's size wasn't varied for this case."], "doubts": ["Semilocal DFT spreads an unpaired electron too widely, which usually lowers a radical's barriers, and can remove them.", "Some of these results are doubtful; see the notes after them."], "reacting_bonds": {"mechanism_searched": "The radical binds to the reacting Si atom, and the bond parts. An attack on the bond's other atom is another step.", "site_and_mechanism": "directly", "bonds_to_form": ["Si72–F76"], "bonds_to_break": ["Si72–Ge46"]}, "outcome": "No barrier was found along this path. DFT followed it downhill to the reacted state. It starts 0.56 eV below the reactants apart, with the gas's nearest atom 3.2 Å from one of the surface's. The step's largest rise is from the path's end to the products apart.", "values": [{"quantity": "barrier from the path's start to its end", "definition": "No saddle was found, in r²SCAN+rVV10. The other methods didn't test that.", "eV": {"r²SCAN+rVV10": 0.0}}, {"quantity": "largest rise", "definition": "Each method's own largest rise from one state to a later one, between the reactants and the products, among the states that it calculated. In r²SCAN+rVV10 it's from the path's end to the products apart.", "eV": {"r²SCAN+rVV10": 0.2, "HSE06-D3(BJ)": 0.24, "rev-vdW-DF2": 0.15, "RPBE": 0.0}, "agreement": "The slab's 3 methods with dispersion span 0.09 eV, or 45% of r²SCAN+rVV10's value.", "zero_point_term_to_add_eV": {"r²SCAN+rVV10": -0.01}}, {"quantity": "reaction energy", "definition": "The energy of the products apart less that of the reactants apart. It's negative where the step releases energy. The surface after was relaxed from this path's end, and may not be in its lowest form.", "eV": {"r²SCAN+rVV10": -3.92, "HSE06-D3(BJ)": -3.44, "rev-vdW-DF2": -4.42, "RPBE": -4.42}, "agreement": "The slab's 3 methods with dispersion agree on the sign, and span 0.98 eV, or 25% of r²SCAN+rVV10's value. RPBE, without dispersion, has the same sign as r²SCAN+rVV10.", "zero_point_term_to_add_eV": {"r²SCAN+rVV10": 0.06}}, {"quantity": "reaction energy before anything leaves", "definition": "The energy of the path's end less that of the reactants apart.", "eV": {"r²SCAN+rVV10": -4.12, "HSE06-D3(BJ)": -3.69, "rev-vdW-DF2": -4.57, "RPBE": -4.36}, "agreement": "The slab's 3 methods with dispersion agree on the sign, and span 0.88 eV, or 21% of r²SCAN+rVV10's value. RPBE, without dispersion, has the same sign as r²SCAN+rVV10.", "zero_point_term_to_add_eV": {"r²SCAN+rVV10": 0.07}}, {"quantity": "desorption energy of what leaves", "definition": "The energy of the products apart less that of the path's end. It includes the surface's relaxation afterwards, and no barrier to it was searched for.", "eV": {"r²SCAN+rVV10": 0.2, "HSE06-D3(BJ)": 0.24, "rev-vdW-DF2": 0.15, "RPBE": -0.06}, "agreement": "The slab's 3 methods with dispersion agree on the sign, and span 0.09 eV, or 45% of r²SCAN+rVV10's value. RPBE, without dispersion, has the opposite sign to r²SCAN+rVV10.", "zero_point_term_to_add_eV": {"r²SCAN+rVV10": -0.01}}], "notes": ["A separate search over sites and conformers found no product of this equation alone that lies more than 0.05 eV below this path's."], "states": {"about": "All of these are r²SCAN+rVV10's, unless a key names another method. An atom's number is its place in the cell, and a bonded neighbour is any atom within about 1.3 times the sum of the covalent radii, which at a saddle can be a mere contact. Energies count from the surface before the step, with any arriving gas far away. Bader's charges are left out where their basins were doubtful, and on a slab with covalent bonds between like atoms, where their signs can mislead. Löwdin's are on another scale, and are too positive by the electrons that their orbitals miss, as their mean shows. Atoms' moments are Hirshfeld's. A slab's gap and edges are those of the whole thin slab at its k-points, surface states and underside included, so they aren't the material's own. Those points omit Γ, so they can overstate even the slab's gap, and serve only to compare states. Where a molecule has no bound empty level, its LUMO is a state of its box. The dipole is the whole cell's, and is positive where its positive end is on top.", "in_order": [{"state": "the surface before the step", "is": "a minimum", "lengths_Å": {"Si72–Ge46": 2.35}, "bonded_neighbours_Å": {"Ge46": "Si72 2.35, Ge40 2.44, Ge39 2.44, Ge37 2.44", "Si72": "F73 1.58, F74 1.58, F75 1.58, Ge46 2.35"}, "loewdin_charges_e": {"Ge46": -0.12, "Si72": 1.72, "mean of all atoms": 0.03}, "gap_eV": {"r²SCAN+rVV10": 1.48, "HSE06-D3(BJ)": 1.82}, "band_edges_from_the_vacuum_eV": {"r²SCAN+rVV10": {"highest_filled": -5.07, "lowest_empty": -3.59}, "HSE06-D3(BJ)": {"highest_filled": -5.26, "lowest_empty": -3.44}}, "dipole_e_Å": -0.25}, {"state": "the arriving gas", "is": "an atom of F", "bonded_neighbours_Å": {"F76": "none"}, "loewdin_charges_e": {"F76": 0.0, "mean of all atoms": 0.0}, "moments_muB": {"molecule": 1.0, "F76": 1.0}}, {"state": "the path's start", "is": "no minimum, but the point from which DFT's free relaxation began, as the potential's search placed it", "energy_eV": -0.56, "lengths_Å": {"Si72–F76": 3.38, "Si72–Ge46": 2.38}}, {"state": "the path's end", "is": "a minimum", "energy_eV": -4.12, "lengths_Å": {"Si72–F76": 1.56, "Si72–Ge46": 3.61}, "bonded_neighbours_Å": {"Ge46": "Ge37 2.48, Ge39 2.51, Ge40 2.51", "Si72": "F73 1.56, F75 1.56, F74 1.56, F76 1.56", "F76": "Si72 1.56"}, "loewdin_charges_e": {"Ge46": -0.13, "Si72": 2.15, "F76": -0.47, "mean of all atoms": 0.03}, "gap_eV": {"r²SCAN+rVV10": 0.0, "HSE06-D3(BJ)": 0.0}, "dipole_e_Å": -0.32}, {"state": "the surface after the step", "is": "a minimum", "bonded_neighbours_Å": {"Ge46": "Ge37 2.49, Ge40 2.52, Ge39 2.52"}, "loewdin_charges_e": {"Ge46": -0.1, "mean of all atoms": 0.03}, "gap_eV": {"r²SCAN+rVV10": 0.0, "HSE06-D3(BJ)": 0.0}, "dipole_e_Å": -0.22}, {"state": "the leaving gas", "is": "a molecule of SiF₄", "lengths_Å": {"Si72–F76": 1.56}, "bonded_neighbours_Å": {"Si72": "F75 1.56, F76 1.56, F74 1.56, F73 1.56", "F76": "Si72 1.56"}, "loewdin_charges_e": {"Si72": 2.19, "F76": -0.47, "mean of all atoms": 0.06}, "homo_lumo_gap_eV": {"r²SCAN+rVV10": 10.51, "HSE06-D3(BJ)": 11.53}}]}, "structures": {"about": "Positions in Å of the reacting groups and the atoms that hold them, with the vacuum along +z. The minima and saddles are r²SCAN+rVV10's. The slab is periodic in its plane, so two bonded atoms may be printed a cell apart.", "the path's start": "Ge37 2.01 8.08 14.07; Ge39 4.01 4.62 14.07; Ge40 6.00 8.08 14.07; Ge46 4.01 6.92 14.90; Si72 4.00 6.93 17.29; F73 5.28 6.17 17.80; F74 4.03 8.42 17.79; F75 2.70 6.22 17.79; F76 4.02 6.92 20.67", "the path's end": "Ge37 2.14 8.00 14.09; Ge39 4.02 4.75 14.09; Ge40 5.90 8.01 14.09; Ge46 4.00 6.93 15.33; Si72 4.01 6.97 18.94; F73 5.29 6.21 18.47; F74 4.02 8.45 18.44; F75 2.72 6.23 18.47; F76 4.01 6.99 20.50"}, "notes_on_the_results": {"doubts": ["In the path's end and the surface after the step the total moment doesn't fit the number of electrons, since levels are partly filled over the k-points. That is no true spin state of one reacting site."]}, "run_times": ["relaxations with the learned potential PET-MAD and D3(BJ) (75 atoms): 27 s on 8 vCPUs (AMD EPYC).", "r²SCAN+rVV10 relaxation, with the learned potential PET-MAD choosing the steps, 8 runs (71 to 76 atoms): 106 to 3,224 s each on 16 vCPUs (AMD EPYC, Intel Xeon).", "r²SCAN+rVV10 single point, with a search for lower electronic states, 10 runs (71 to 76 atoms): 170 to 1,786 s each on 16 vCPUs (AMD EPYC, AMD EPYC 9755, Intel Xeon).", "search for the step's paths with the learned potential PET-MAD and D3(BJ) (76 atoms): 1,000 s on 16 vCPUs (AMD EPYC).", "starts for a second search with the learned potential PET-MAD and D3(BJ) (76 atoms): 101 s on 8 vCPUs (AMD EPYC).", "searches for saddles and their ends with a learned potential, and not DFT (76 atoms): 104 s on one shared H100.", "r²SCAN+rVV10 relaxation of a molecule in the DFT code, with the learned potential PET-MAD choosing the steps, 3 runs (1 to 5 atoms): 19 to 25 s each on 8 vCPUs (AMD EPYC).", "r²SCAN+rVV10 single point of a molecule in the DFT code, with a search for lower electronic states, 3 runs (1 to 5 atoms): 20 to 26 s each on 8 vCPUs (AMD EPYC).", "r²SCAN+rVV10 search for saddles and their ends in the DFT code, with the learned potential PET-MAD choosing the steps (76 atoms): 9,000 s on 16 vCPUs (Intel Xeon).", "search for the lowest product with the learned potential PET-MAD and D3(BJ) (76 atoms): 77 s on 16 vCPUs (AMD EPYC).", "first guesses at the step's saddles with the learned potential PET-MAD and D3(BJ) (76 atoms): 119 s on 16 vCPUs (AMD EPYC).", "relaxations with a learned potential, and not DFT (71 atoms): 5 s on one shared H100.", "checks of the proposed structures with the learned potential PET-MAD and D3(BJ) (76 atoms): 23 s on 8 vCPUs (Intel Xeon).", "rev-vdW-DF2 single point of a molecule in the DFT code, with a search for lower electronic states, 2 runs (1 to 5 atoms): 17 s each on 8 vCPUs (AMD EPYC).", "RPBE single point of a molecule in the DFT code, with a search for lower electronic states, 2 runs (1 to 5 atoms): 8 to 10 s each on 8 vCPUs (AMD EPYC).", "HSE06-D3(BJ) single point of a molecule in the DFT code, with a search for lower electronic states, 2 runs (1 to 5 atoms): 10 to 16 s each on 8 vCPUs (AMD EPYC).", "rev-vdW-DF2 single point, with a search for lower electronic states (75 atoms): 160 s on 16 vCPUs (Intel Xeon).", "RPBE single point, with a search for lower electronic states (75 atoms): 194 s on 16 vCPUs (Intel Xeon).", "HSE06-D3(BJ) single point, with a search for lower electronic states (75 atoms): 23 s on one H100.", "rev-vdW-DF2 single points on 2 structures in the DFT code, with a search for lower electronic states (76 atoms): 218 s on 16 vCPUs (AMD EPYC).", "RPBE single points on 2 structures in the DFT code, with a search for lower electronic states (76 atoms): 204 s on 16 vCPUs (Intel Xeon).", "HSE06-D3(BJ) single points on 2 structures in the DFT code, with a search for lower electronic states (76 atoms): 48 s on one H100.", "r²SCAN+rVV10 force constants by finite differences in the DFT code, 3 runs (71 to 76 atoms): 754 to 1,873 s each on 16 vCPUs (AMD EPYC).", "r²SCAN+rVV10 force constants by finite differences in the DFT code, 2 runs (1 to 5 atoms): 24 to 86 s each on 8 vCPUs (AMD EPYC)."]}